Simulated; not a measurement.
{"formula": "La2Sc2Sb2P", "space_group": "I4/mmm", "property": "orbital make-up of the electronic states", "method": {"name": "r²SCAN+rVV10, with Löwdin's projections of the states", "program": "our DFT code", "known_error": "In our tests on 61 crystals, our DFT code and VASP agreed within 0.05 eV on a centre and 1 point on a share nine times in ten, but another choice of orbitals often changes a share by 10 to 60% of itself, and typically moves a centre by 0.1 eV, or by 0.3 for an early metal's d and 0.7 for a metal's p."}, "notes": ["Our DFT code projects the states on free atoms' orbitals, made orthogonal by Löwdin's method, and our own script averages over energy, so counts and shares are approximate.", "A shell's centre is the mean energy of the middle 80% of its filled states, over all its element's atoms, and its marks are the means around their 10% and 90% points. Its count includes its share of the bonds, so a formally empty shell has one too.", "Energies are from the Fermi level, and states are counted down to −12 eV, or −17 for La 5d, Sc 3d, Sb 5s, Sb 5p and P 3p. A shell may have gaps between its marks, so its centre is a mean and needn't be a level. Weight in a distant band can pull a mark far out, and the centre too.", "Densities of states are of both spins, and are converged to about 5%, except beside narrow peaks and in dips. Those at the Fermi level are averaged over about 0.1 eV, so beside a steep edge they take in its tail.", "The rest of the states lies in shells that aren't named, such as most elements' outer s, or in no orbital, as between the atoms. Most metals' empty p shells aren't projected on, so their neighbours' counts and shares take in part of that weight.", "The d shells of La and Sc are wide enough to take in part of the neighbours' states, so their weight in the filled states and at the Fermi level can be too high.", "The f shell of La is empty in the free atom, so its count is mixed in from other states, and its weight in the filled states and at the Fermi level depends much on the projection.", "These states are calculated without spin–orbit coupling, which would split Sb 5p."], "structure": {"cell": {"a": 4.827, "c": 16.577}, "sites": [["La", "4e", 0, 0, 0.1711], ["Sc", "4c", 0, 0.5, 0], ["Sb", "4e", 0, 0, 0.3717], ["P", "2a", 0, 0, 0]], "relaxed_in": "r²SCAN+rVV10", "starting_structure": "a calculated one from the Alexandria database"}, "values": {"filled_shells": {"La 5d": {"electrons_per_atom": 2.2, "centre_eV": -2.18, "lower_mark_eV": null, "upper_mark_eV": -0.2}, "La 4f": {"electrons_per_atom": 0.1, "centre_eV": -1.91, "lower_mark_eV": -4.9, "upper_mark_eV": -0.1}, "Sc 3d": {"electrons_per_atom": 1.9, "centre_eV": -2.58, "lower_mark_eV": null, "upper_mark_eV": -0.2}, "Sb 5s": {"electrons_per_atom": 1.6, "centre_eV": -9.64, "lower_mark_eV": -9.8, "upper_mark_eV": -9.0}, "Sb 5p": {"electrons_per_atom": 3.9, "centre_eV": -2.85, "lower_mark_eV": -4.1, "upper_mark_eV": -2.0}, "P 3p": {"electrons_per_atom": 3.8, "centre_eV": -3.81, "lower_mark_eV": -5.1, "upper_mark_eV": -2.4}}, "states_at_the_fermi_level_per_eV_per_atom": 0.8, "mean_states_per_eV_per_atom_in_ranges_from_the_fermi_level": {"−1.5 to 0 eV": 0.31, "−0.3 to 0 eV": 0.69, "0 to 0.3 eV": 0.94, "0 to 1.5 eV": 1.11}, "shares_at_the_fermi_level_percent": {"La 5d": 42, "Sc 3d": 38, "La 4f": 5, "Sb 5p": 4, "P 3p": 2, "the rest": 8}, "states_at_the_fermi_level_per_eV_per_atom_of_its_element": {"La 5d": 1.18, "La 4f": 0.14, "Sc 3d": 1.07, "Sb 5s": 0.011, "Sb 5p": 0.12, "P 3p": 0.13}}, "ground_state": {"method": "r²SCAN+rVV10", "program": "our DFT code", "energy_above_hull_meV_per_atom": 109, "magnetic_order": "none"}, "notes_on_the_results": {"notes": ["Part of La 5d lies far down, among the s bands, which pull its lower mark down to −7.0 eV, so that isn't given as a value.", "Part of Sc 3d lies far down, among the s bands, which pull its lower mark down to −7.0 eV, so that isn't given as a value.", "Within 1.5 eV of the Fermi level the density of states, per eV and atom and averaged over about 0.1 eV, is highest (2.45) at the upper end of that range. Within 1.5 eV of the Fermi level it is lowest (0.028) at −1.00 eV."]}, "run_times": {"this_property": ["Our DFT code, r²SCAN+rVV10 single point with density of states (7 atoms, 8×8×8 k-mesh, 14×14×14 k-mesh for the density of states): 22 s on 16 vCPUs (AMD EPYC)."]}}